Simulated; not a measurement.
{"formula": "Sc4GeTe2S", "space_group": "P2/m", "property": "relaxed structure and formation energy", "method": {"name": "r²SCAN", "program": "dft", "known_error": "On compounds other than oxides and halides in our tests, it missed measured formation enthalpies by 0.06 eV per atom and volumes by 1.6% on average. Its competing phases and elements may have used any of our builds. Put on one zero, their energies agreed within 0.13 meV per atom in nine of ten, but about one magnetic run in fifty ended in another state."}, "notes": ["A learned potential took the relaxation's first steps, and DFT finished it. No distortion of lower symmetry was looked for, except any that an order of spins or orbitals brings, so the crystal may be unstable against one.", "The values with spin–orbit coupling rest on a further run, with no atom moved. All the others leave it out.", "The hull is built from a list of measured and predicted phases of these elements, in the same method. Most of those were relaxed by a learned potential and then loosely by DFT, which in a few left the potential's cell as it was.", "In our tests the cohesive energies of 22 transition metals missed by 0.4 eV per atom on average, and a compound carries its elements' errors in proportion.", "The states at the Fermi level are averaged over about 0.1 eV.", "A label such as Sc1 counts that element's sites, in the structure's order.", "The formation energy is relative to hcp Sc (ferromagnetic in r²SCAN, unlike the real metal; the moments lower that metal by about 40 meV per Sc atom), diamond Ge, trigonal Te and orthorhombic S₈.", "Our list of phases has no other structure of this formula, so none was compared."], "structure": {"cell": {"a": 6.822, "b": 3.943, "c": 7.024, "beta": 108.99}, "sites": [["Sc", "2m", 0.2645, 0, 0.7923], ["Sc", "2n", 0.237, 0.5, 0.2137], ["Ge", "1a", 0, 0, 0], ["Te", "1f", 0, 0.5, 0.5], ["Te", "1g", 0.5, 0, 0.5], ["S", "1e", 0.5, 0.5, 0]], "relaxed_in": "r²SCAN", "before_relaxation": {"source": "a calculated one from the Alexandria database", "space_group": "P2/m", "cell": {"a": 6.816, "b": 3.947, "c": 7.048, "beta": 108.97}, "sites": [["Sc", "2m", 0.2661, 0, 0.7929], ["Sc", "2n", 0.2387, 0.5, 0.2135], ["Ge", "1a", 0, 0, 0], ["Te", "1f", 0, 0.5, 0.5], ["Te", "1g", 0.5, 0, 0.5], ["S", "1e", 0.5, 0.5, 0]]}}, "values": {"formation_energy_eV_per_atom": -1.46, "energy_above_hull_meV_per_atom": 22, "cohesive_energy_eV_per_atom": 4.9, "band_gap_eV": 0.0, "states_at_fermi_level_per_eV_per_atom": 0.41, "unenhanced_sommerfeld_coefficient_mJ_per_K2_per_mol_of_atoms": 0.97, "density_g_per_cm3": 5.02, "volume_Å3_per_atom": 22.33, "magnetic_order": "none", "formation_energy_with_spin_orbit_eV_per_atom": -1.455, "band_gap_with_spin_orbit_eV": 0.0, "states_at_fermi_level_with_spin_orbit_per_eV_per_atom": 0.41, "dimensions_of_bonding": 3, "is_polar": false, "nearest_neighbours_Å": {"Sc–Ge": 2.66, "Sc–S": 2.66, "Sc–Te": 2.96}, "neighbours": {"Sc1": "2 S at 2.66 Å, 1 Ge at 2.66 Å, 3 Te at 2.99 Å and 3 Sc (1 at 3.57 and 2 at 3.61 Å)", "Sc2": "2 Ge at 2.68 Å, 1 S at 2.69 Å, 3 Te (1 at 2.96 and 2 at 2.97 Å) and 3 Sc (2 at 3.61 and 1 at 3.63 Å)", "Ge": "6 Sc (2 at 2.66 and 4 at 2.68 Å) [octahedron, angles 85 to 95°]", "Te1": "6 Sc (2 at 2.96 and 4 at 2.99 Å)", "Te2": "6 Sc (4 at 2.97 and 2 at 2.99 Å)", "S": "6 Sc (4 at 2.66 and 2 at 2.69 Å)"}, "shortest_distances_of_other_pairs_Å": {"Ge–Ge": 3.94}, "lowest_mixture_of_other_formulas": [{"formula": "Sc2GeTe", "space_group": "P6_3/mmc", "share_of_atoms": 0.5, "formation_energy_eV_per_atom": -1.204, "structure_is_by_analogy": true}, {"formula": "Sc2TeS", "space_group": "P6_3/mmc", "share_of_atoms": 0.5, "formation_energy_eV_per_atom": -1.759, "structure_is_by_analogy": true}], "energy_above_that_mixture_meV_per_atom": 22}, "notes_on_the_results": {"notes": ["Through its 3 Te and 2 S, Sc1 shares edges with 8 Sc, and corners with 9 Sc (Sc–S/Te–Sc 83 to 180°). Through its 3 Te and 1 S, Sc2 shares edges with 5 Sc, and corners with 10 Sc (Sc–S/Te–Sc 83 to 180°). That count leaves out Ge.", "No lower state came from starting with parallel or opposed spins."]}, "run_times": {"relaxation_and_ground_state": ["The learned potential PET-MAD, first guess at the structure, which DFT may not use (8 atoms): 18 s on 4 vCPUs (AMD EPYC).", "r²SCAN single point, 8 runs (8 atoms): from 6 s (200 k-points, light settings) to 32 s (200 k-points, spin-polarised, light settings) on 4 vCPUs (AMD EPYC), summing to 1.9 min.", "r²SCAN single point, 5 runs: from 7 s (16 atoms, 100 k-points, spin-polarised, light settings) to 13 s (16 atoms, 105 k-points, spin-polarised, light settings) on 16 vCPUs (AMD EPYC), summing to 55 s.", "r²SCAN relaxation (8 atoms, 240 k-points, 5 steps): 12 s on 16 vCPUs (AMD EPYC).", "r²SCAN single point with band energies (8 atoms, 250 k-points, bands at 354 k-points): 12 s on 16 vCPUs (AMD EPYC).", "r²SCAN single point with density of states (8 atoms, 96 k-points, 768-point k-mesh for the density of states): 9 s on 16 vCPUs (AMD EPYC).", "r²SCAN+SOC single point with density of states (8 atoms, 96 k-points, 768-point k-mesh for the density of states): 21 s on 16 vCPUs (AMD EPYC).", "Together these used 38 vCPU-minutes."]}}